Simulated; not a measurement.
{"formula": "Tl2HfBr4Cl2", "space_group": "C2/m", "property": "orbital make-up of the electronic states", "method": {"name": "r²SCAN+rVV10, with Löwdin's projections of the states", "program": "our DFT code", "known_error": "In our tests on 61 crystals, our DFT code and VASP agreed within 0.05 eV on a centre and 1 point on a share nine times in ten, but another choice of orbitals often changes a share by 10 to 60% of itself, and typically moves a centre by 0.1 eV, or by 0.3 for an early metal's d and 0.7 for a metal's p."}, "notes": ["Our DFT code projects the states on free atoms' orbitals, made orthogonal by Löwdin's method, and our own script averages over energy, so counts and shares are approximate.", "A shell's centre is the mean energy of the middle 80% of its filled states, over all its element's atoms, and its marks are the means around their 10% and 90% points. Its count includes its share of the bonds, so a formally empty shell has one too.", "Energies are from the valence-band top, and states are counted down to −17 eV. A shell may have gaps between its marks, so its centre is a mean and needn't be a level. Weight in a distant band can pull a mark far out, and the centre too.", "The shares of the highest filled and the lowest empty state are means over any states that are degenerate with them. Those within 0.3 eV can differ, since a flatter band nearby can outweigh that state.", "The rest of the states lies in shells that aren't named, such as most elements' outer s, or in no orbital, as between the atoms. Most metals' empty p shells aren't projected on, so their neighbours' counts and shares take in part of that weight.", "These states are calculated without spin–orbit coupling, which would split Br 4p, Hf 5d and Tl 6p.", "The remaining notes are on the crystal's structure and ground state.", "The gap of a halide in r²SCAN+rVV10 is typically 25 to 35% too narrow, by our tests."], "structure": {"cell": {"a": 12.177, "b": 7.383, "c": 7.535, "beta": 127.56}, "sites": [["Tl", "4i", 0.2477, 0, 0.731], ["Hf", "2a", 0, 0, 0], ["Br", "8j", 0.0318, 0.249, 0.7879], ["Cl", "4i", 0.2476, 0, 0.2996]], "relaxed_in": "r²SCAN+rVV10", "starting_structure": "a calculated one from the Alexandria database"}, "values": {"filled_shells": {"Tl 6s": {"electrons_per_atom": 2.0, "centre_eV": -3.09, "lower_mark_eV": -4.2, "upper_mark_eV": -0.5}, "Tl 6p": {"electrons_per_atom": 0.7, "centre_eV": null, "lower_mark_eV": null, "upper_mark_eV": -0.8}, "Hf 5d": {"electrons_per_atom": 2.5, "centre_eV": null, "lower_mark_eV": null, "upper_mark_eV": -1.4}, "Br 4p": {"electrons_per_atom": 5.3, "centre_eV": -1.39, "lower_mark_eV": -3.1, "upper_mark_eV": -0.3}, "Cl 3p": {"electrons_per_atom": 5.4, "centre_eV": -1.92, "lower_mark_eV": -3.5, "upper_mark_eV": -0.5}}, "shares_within_0.3_eV_of_the_valence_band_top_percent": {"Br 4p": 72, "Cl 3p": 15, "Tl 6s": 11, "Tl 6p": 1, "the rest": 1}, "shares_within_0.3_eV_of_the_conduction_band_bottom_percent": {"Hf 5d": 72, "Tl 6p": 14, "Br 4p": 10, "Cl 3p": 1, "the rest": 4}, "shares_of_the_highest_filled_state_percent": {"Br 4p": 75, "Tl 6s": 18, "Cl 3p": 6}, "shares_of_the_lowest_empty_state_percent": {"Hf 5d": 79, "Tl 6p": 12, "Br 4p": 5, "the rest": 3}}, "ground_state": {"method": "r²SCAN+rVV10", "program": "our DFT code", "energy_above_hull_meV_per_atom": 0, "magnetic_order": "none"}, "notes_on_the_results": {"notes": ["Part of Tl 6p lies far down, among the s bands, which pull its lower mark down to −14.0 eV, and can pull its centre too, which comes out at −4.39 eV, so neither is given as a value.", "Part of Hf 5d lies far down, among the s bands, which pull its lower mark down to −12.7 eV, and can pull its centre too, which comes out at −3.43 eV, so neither is given as a value."]}, "run_times": {"this_property": ["Our DFT code, r²SCAN+rVV10 single point with density of states (9 atoms, 5×5×5 k-mesh, 11×11×11 k-mesh for the density of states): 35 s on 16 vCPUs (Intel Xeon)."]}}